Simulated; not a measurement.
{"formula": "MgHf3N4", "space_group": "Pm-3m", "property": "electric field gradients and quadrupole couplings", "method": {"name": "r²SCAN", "program": "dft", "known_error": "In our tests on 74 crystals, 83 quadrupole couplings of various elements lay typically 10% from the measured ones, and within 25% four times in five, though small ones can be far off."}, "notes": ["The gradients are for atoms at rest. Vzz is the tensor's principal value of largest size. A coupling is the size of eQVzz/h, for the isotope's tabulated quadrupole moment Q (Stone, IAEA, INDC(NDS)-0833, 2021). A site's number counts its element's sites in the structure's order.", "Spin–orbit coupling is left out, which can move the gradients at and beside Hf. In our tests it moved some heavy elements' by next to nothing, and Bi's in Bi₂Se₃ by over half."], "caution": "Some of these results are doubtful; see the notes after them.", "structure": {"cell": {"a": 4.486}, "sites": [["Mg", "1a", 0, 0, 0], ["Hf", "3c", 0, 0.5, 0.5], ["N", "1b", 0.5, 0.5, 0.5], ["N", "3d", 0.5, 0, 0]], "relaxed_in": "r²SCAN", "starting_structure": "a calculated one from the Alexandria database"}, "values": {"sites": {"Mg": {"Vzz_1e21_V_per_m2": 0.0}, "Hf": {"Vzz_1e21_V_per_m2": 0.75, "asymmetry": 0.0, "isotope": "177Hf", "quadrupole_coupling_size_MHz": 61.1, "highest_NQR_line_MHz": 13.1}, "N1": {"Vzz_1e21_V_per_m2": 0.0}, "N2": {"Vzz_1e21_V_per_m2": 0.61, "asymmetry": 0.0, "Vzz_axis": "along ⟨100⟩ (towards a neighbouring Mg)", "isotope": "14N", "quadrupole_coupling_size_MHz": 0.302, "highest_NQR_line_MHz": 0.226}}}, "ground_state": {"method": "r²SCAN", "program": "dft", "energy_above_hull_meV_per_atom": 0, "magnetic_order": "none"}, "notes_on_the_results": {"notes": ["By Löwdin's projections, N2's p orbital along the axis of Vzz holds 1.53 electrons, and the two across it 1.47 each on average. These counts move charge from anions to cations, so they compare only between sites with like neighbours, and to about 0.03 electron. In our tests an imbalance of under 0.2 electron followed the gradient poorly.", "At Hf, a coarser mesh of k-points may change the gradient by up to a quarter, or by 0.04 × 10²¹ V/m² where it is small."]}, "run_times": {"this_property": ["r²SCAN single point with electric field gradients, 2 runs (8 atoms): 10 s (2,048 k-points) and 21 s (4,394 k-points) on 4 vCPUs (AMD EPYC).", "r²SCAN single point (8 atoms, 11×11×11 k-mesh): 9 s on 4 vCPUs (AMD EPYC).", "Together these used 2.7 vCPU-minutes."]}}